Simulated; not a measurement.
{"material": "Sr₀.₅Pb₀.₅HfO₃/KTa₀.₇₅Sb₀.₂₅O₃ on KTaO₃(001)", "family": "junctions of perovskite oxides", "design": {"substrate": "KTaO3", "face": "001", "first": "Sr0.5Pb0.5HfO3", "second": "KTa0.75Sb0.25O3"}, "junction": "Sr₀.₅Pb₀.₅HfO₃/KTa₀.₇₅Sb₀.₂₅O₃ on KTaO₃(001)", "structure": "perovskite", "substrate": "KTaO₃", "face": "(001)", "method": {"program": "dft", "version": "0.2.0 for most permittivities and relaxations of superlattices", "settings": "PAW at 520 eV. Each layer is relaxed in r²SCAN as a strained bulk crystal. Its band edges are those of a dielectric-dependent hybrid, which is PBE0 with its share of exact exchange set once to the inverse of the layer's electronic permittivity in r²SCAN. r²SCAN adds the shifts from a finer k-mesh and from spin–orbit coupling. The potentials at the atoms of an r²SCAN superlattice line up the two layers, whose middles are held while the interfaces relax, and the barriers are the mean of its two interfaces'."}, "check_against_measurements": {"summary": "The barrier for holes was compared with five measured junctions (Schafranek et al., 2011; Treske et al., 2015; Baniecki et al., 2017; Kim et al., 2019; Hoffmann et al., 2026), which are too few for a verdict. Two of the five are photoemission values that their authors think 0.3 and 0.4 eV too small, and two more junctions were left out since laboratories disagree. Its mean error was 0.58 eV in a value, more than the measured values' mean size of 0.34 eV, and 0.43 eV in a change between two junctions, which beats predicting no change (0.73 eV) only through one of the five. Two barriers calculated as 1.1 eV were measured as 0.16 and 0.30 eV, and one calculated as −0.54 eV as 0.15 eV. HSE06, which hadn't been chosen beforehand, did better on the same five, with 0.37 eV in a value and 0.16 eV in a change. The barrier for electrons did worse than predicting no change, with a mean error of 1.2 eV on six junctions, whose values were derived from valence offsets and gaps, or from tunnelling fits that their authors call underestimates (Kim et al., 2017 and 2019; Cho et al., 2021). Alloys and the gaps are unchecked.", "properties": {"barrier for holes": {"bar": "missed, with too few cases, an error in a change of 0.43 eV, against a bar of 0.35 and 0.73 for predicting no change, and an error in a value of 0.58 eV, against a bar of 0.17", "least_change_taken_as_resolved": "0.75 eV"}}, "failed": {"barrier for electrons": "an error in a change of 0.83 eV, against a bar of 0.13 and 0.27 for predicting no change"}}, "warnings": "An alloy is one small ordered cell, the interfaces are undoped, and the atoms don't vibrate. Whether a layer could be grown, or would relax its strain, separate or take another structure, is untested. Each bulk layer keeps a centre of inversion, so a ferroelectric is calculated unpolarised. The superlattice's free planes can polarise. In five junctions with a titanate, barring their moves in the plane changed the r²SCAN line-up by up to 0.05 eV. Relaxed in the DFT code's r²SCAN, eleven alloys' lattice constants lay from 0.1% below to 0.8% above the interpolated ones, so an alloy's strains can be out by that much. Two B cations in equal amounts are in rock-salt order, whose gap may be far from a random alloy's. The layers share an AO plane at one interface and a BO₂ plane at the other, and the barriers are the mean of the two. Those planes leave no charge even where the cations' valences differ, so any electron gas is left out.", "definitions": "The barrier for electrons is the second layer's conduction edge less the first's, and that for holes is the first's valence edge less the second's. Of the four methods, the last is the result, and the only one that the check against measurements speaks of. The substrate only sets the lattice in the plane. Strain is positive under tension, against a lattice that in an alloy is interpolated linearly between calculated ones.", "barriers_from_the_first_layer_into_the_second_eV": {"r²SCAN": {"electrons": -1.865, "holes": 0.878}, "HSE06": {"electrons": -1.78, "holes": 1.16}, "dielectric-dependent hybrid": {"electrons": -1.72, "holes": 1.227}, "that hybrid with spin–orbit coupling": {"electrons": -1.012, "holes": 1.238}}, "calculated_alignment": "staggered (type II)", "layers": [{"material": "Sr₀.₅Pb₀.₅HfO₃", "is_an_ordered_model_of_an_alloy": true, "strains_along_the_cell_vectors_in_the_plane_percent": [-2.66, -2.66], "principal_strains_in_the_plane_percent": [-2.66, -2.66], "strain_along_the_growth_percent": 2.63, "mean_bonds_A": {"Hf–O": 2.069}, "mean_B_O_B_angles_degrees": {"in the plane": 153.6, "across the plane": 172.0}, "electronic_permittivity_r2scan": 4.93, "share_of_exact_exchange": 0.203, "orbitals_of_the_edges_r2scan": {"valence": {"O 2p": 0.756, "Pb 6s": 0.237}, "conduction": {"O 2s": 0.117, "O 2p": 0.098, "Hf 5s": 0.006, "Hf 6s": 0.011, "Hf 5d": 0.05, "Sr 5s": 0.056, "Pb 6p": 0.656}}, "gap_eV": {"r²SCAN": 3.683, "HSE06": 4.276, "dielectric-dependent hybrid": 4.632, "that hybrid with spin–orbit coupling": 3.877}, "structure_before_relaxing_A": {"symbols": ["O", "O", "O", "O", "O", "O", "O", "O", "O", "O", "O", "O", "Hf", "Hf", "Hf", "Hf", "Sr", "Pb", "Sr", "Pb"], "cell": [[5.643, 0.0, 0.0], [0.0, 5.643, 0.0], [0.0, 0.0, 8.331513]], "positions": [[1.269675, 1.551825, -0.208293], [4.091175, 1.269675, 0.208293], [1.551825, 4.373325, -0.208293], [4.373325, 4.091175, 0.208293], [0.282143, 0.0, 2.082878], [2.539357, 2.8215, 2.082878], [1.551825, 1.269675, 4.374049], [4.373325, 1.551825, 3.957464], [1.269675, 4.091175, 4.374049], [4.091175, 4.373325, 3.957464], [-0.282143, 0.0, 6.248635], [3.103643, 2.8215, 6.248635], [0.0, 0.0, 0.0], [2.8215, 2.8215, 0.0], [0.0, 0.0, 4.165756], [2.8215, 2.8215, 4.165756], [2.8215, 0.0, 2.082878], [0.0, 2.8215, 2.082878], [2.8215, 0.0, 6.248635], [0.0, 2.8215, 6.248635]]}, "structure_after_relaxing_A": {"symbols": ["O", "O", "O", "O", "O", "O", "O", "O", "O", "O", "O", "O", "Hf", "Hf", "Hf", "Hf", "Sr", "Pb", "Sr", "Pb"], "cell": [[5.643, 0.0, 0.0], [0.0, 5.643, 0.0], [0.0, -0.034654, 8.41367]], "positions": [[1.098624, 1.689045, 8.322818], [3.892797, 1.072461, 0.077017], [1.750203, 4.535886, 8.336653], [4.544376, 3.919302, 0.090852], [0.131421, -0.008663, 2.103418], [2.659625, 2.812837, 2.103418], [1.750203, 1.055134, 4.283852], [4.544376, 1.706372, 4.115983], [1.098624, 3.901975, 4.297687], [3.892797, 4.553213, 4.129818], [5.511579, -0.02599, 6.310253], [2.983375, 2.79551, 6.310253], [-0.0, 0.0, -0.0], [2.8215, 2.8215, -0.0], [-0.0, -0.017327, 4.206835], [2.8215, 2.804173, 4.206835], [2.80813, -0.008663, 2.103418], [0.065913, 2.812837, 2.103418], [2.83487, -0.02599, 6.310253], [-0.065913, 2.79551, 6.310253]]}}, {"material": "KTa₀.₇₅Sb₀.₂₅O₃", "is_an_ordered_model_of_an_alloy": true, "strains_along_the_cell_vectors_in_the_plane_percent": [0.16, 0.16], "principal_strains_in_the_plane_percent": [0.16, 0.16], "strain_along_the_growth_percent": -0.11, "mean_bonds_A": {"Ta–O": 1.993, "Sb–O": 1.994}, "mean_B_O_B_angles_degrees": {"in the plane": 180.0, "across the plane": 180.0}, "electronic_permittivity_r2scan": 4.54, "share_of_exact_exchange": 0.22, "orbitals_of_the_edges_r2scan": {"valence": {"O 2p": 1.0}, "conduction": {"Ta 5d": 1.0}}, "gap_eV": {"r²SCAN": 2.696, "HSE06": 3.656, "dielectric-dependent hybrid": 4.14, "that hybrid with spin–orbit coupling": 4.103}, "structure_before_relaxing_A": {"symbols": ["O", "O", "O", "O", "O", "O", "O", "O", "O", "O", "O", "O", "Ta", "Ta", "Ta", "Sb", "K", "K", "K", "K"], "cell": [[5.643, 0.0, 0.0], [0.0, 5.643, 0.0], [0.0, 0.0, 7.959374]], "positions": [[1.269675, 1.551825, -0.199001], [4.091175, 1.269675, 0.199001], [1.551825, 4.373325, -0.199001], [4.373325, 4.091175, 0.199001], [0.282126, 0.0, 1.989843], [2.539374, 2.8215, 1.989843], [1.269675, 1.551825, 4.178688], [4.091175, 1.269675, 3.780686], [1.551825, 4.373325, 4.178688], [4.373325, 4.091175, 3.780686], [-0.282126, 0.0, 5.96953], [3.103626, 2.8215, 5.96953], [0.0, 0.0, 0.0], [2.8215, 2.8215, 0.0], [0.0, 0.0, 3.979687], [2.8215, 2.8215, 3.979687], [2.8215, 0.0, 1.989843], [0.0, 2.8215, 1.989843], [2.8215, 0.0, 5.96953], [0.0, 2.8215, 5.96953]]}, "structure_after_relaxing_A": {"symbols": ["O", "O", "O", "O", "O", "O", "O", "O", "O", "O", "O", "O", "Ta", "Ta", "Ta", "Sb", "K", "K", "K", "K"], "cell": [[5.643, 0.0, 0.0], [0.0, 5.643, 0.0], [1e-05, 6e-05, 7.958269]], "positions": [[1.410871, 1.410938, 7.958254], [4.23211, 1.410855, 1.8e-05], [1.4109, 4.232205, 7.958251], [4.232139, 4.232122, 1.5e-05], [5.2e-05, -1.9e-05, 1.98956], [2.821517, 2.821475, 1.988603], [1.409897, 1.409876, 3.979139], [4.233169, 1.409929, 3.979123], [1.409841, 4.233131, 3.979147], [4.233113, 4.233184, 3.97913], [5.642958, 7.9e-05, 5.968709], [2.821492, 2.821585, 5.969667], [-0.0, 0.0, -0.0], [2.8215, 2.8215, -0.0], [5e-06, 3e-05, 3.979135], [2.821505, 2.82153, 3.979135], [2.821522, 1.1e-05, 1.987233], [2e-05, 2.821507, 1.987224], [2.821487, 4.9e-05, 5.971036], [-1e-05, 2.821553, 5.971045]]}}], "superlattice": {"thicknesses_A": {"KTa₀.₇₅Sb₀.₂₅O₃": 21.9, "Sr₀.₅Pb₀.₅HfO₃": 27.3}, "atoms_held": [1, 3, 6, 8, 11, 14, 17, 20, 23, 26, 29, 31, 34, 36, 39, 42, 45, 48, 51, 53, 56, 59, 63, 66, 70, 73, 76, 79, 82, 85, 89, 92, 95, 98, 102, 105, 108, 111, 115, 118], "structure_before_relaxing_A": {"symbols": ["O", "O", "O", "O", "O", "O", "O", "O", "O", "O", "O", "O", "O", "O", "O", "O", "O", "O", "O", "O", "O", "O", "O", "O", "O", "O", "O", "O", "O", "O", "O", "O", "O", "Ta", "Ta", "Ta", "Ta", "Ta", "Ta", "Ta", "Ta", "Sb", "Sb", "Sb", "K", "K", "K", "K", "K", "K", "K", "K", "K", "K", "K", "O", "O", "O", "O", "O", "O", "O", "O", "O", "O", "O", "O", "O", "O", "O", "O", "O", "O", "O", "O", "O", "O", "O", "O", "O", "O", "O", "O", "O", "O", "O", "O", "O", "O", "O", "O", "O", "O", "O", "Hf", "Hf", "Hf", "Hf", "Hf", "Hf", "Hf", "Hf", "Hf", "Hf", "Hf", "Hf", "Hf", "Sr", "Sr", "Sr", "Pb", "Pb", "Pb", "Sr", "Sr", "Sr", "Sr", "Pb", "Pb", "Pb"], "cell": [[5.643, 0.0, 0.0], [0.0, 5.643, 0.0], [2.8e-05, -0.11246, 49.229667]], "positions": [[1.410889, 1.298417, 49.229652], [1.410871, 1.410938, 7.958254], [1.410881, 1.410998, 15.916523], [4.23212, 1.410915, 7.958287], [4.23213, 1.410975, 15.916556], [1.410918, 4.119684, 49.229649], [1.4109, 4.232205, 7.958251], [1.41091, 4.232265, 15.91652], [4.232149, 4.232182, 7.958284], [4.232159, 4.232242, 15.916553], [5.2e-05, -1.9e-05, 1.98956], [6.2e-05, 4.1e-05, 9.947829], [7.2e-05, 0.000101, 17.906098], [2.821517, 2.821475, 1.988603], [2.821527, 2.821535, 9.946872], [2.821537, 2.821595, 17.905141], [1.409897, 1.409876, 3.979139], [1.409907, 1.409936, 11.937408], [1.409917, 1.409996, 19.895677], [4.233169, 1.409929, 3.979123], [4.233179, 1.409989, 11.937392], [4.233189, 1.410049, 19.895661], [1.409841, 4.233131, 3.979147], [1.409851, 4.233191, 11.937416], [1.409861, 4.233251, 19.895685], [4.233113, 4.233184, 3.97913], [4.233123, 4.233244, 11.937399], [4.233133, 4.233304, 19.895668], [5.642958, 7.9e-05, 5.968709], [5.642968, 0.000139, 13.926978], [2.821492, 2.821585, 5.969667], [2.821502, 2.821645, 13.927936], [2.821512, 2.821705, 21.886205], [0.0, -0.0, -0.0], [1e-05, 6e-05, 7.958269], [2e-05, 0.00012, 15.916538], [2.82151, 2.82156, 7.958269], [2.82152, 2.82162, 15.916538], [5e-06, 3e-05, 3.979135], [1.5e-05, 9e-05, 11.937404], [2.5e-05, 0.00015, 19.895673], [2.821505, 2.82153, 3.979135], [2.821515, 2.82159, 11.937404], [2.821525, 2.82165, 19.895673], [2.821522, 1.1e-05, 1.987233], [2.821532, 7.1e-05, 9.945502], [2.821542, 0.000131, 17.903771], [2e-05, 2.821507, 1.987224], [3e-05, 2.821567, 9.945493], [4e-05, 2.821627, 17.903762], [2.821487, 4.9e-05, 5.971036], [2.821497, 0.000109, 13.929305], [5.64299, 2.821553, 5.971045], [5.643, 2.821613, 13.929314], [5.64301, 2.821673, 21.887583], [1.098652, 1.7152, 23.897805], [1.098652, 1.680546, 32.311475], [1.098652, 1.645892, 40.725145], [3.892824, 1.063962, 24.065674], [3.892824, 1.029308, 32.479344], [3.892824, 0.994654, 40.893014], [3.892797, 1.072461, 0.077017], [1.75023, 4.562041, 23.91164], [1.75023, 4.527387, 32.32531], [1.750231, 4.492733, 40.73898], [4.544404, 3.910803, 24.079509], [4.544404, 3.876149, 32.493179], [4.544404, 3.841495, 40.906849], [4.544376, 3.919302, 0.090852], [0.131448, -0.017162, 26.092075], [0.131448, -0.051816, 34.505745], [0.131448, -0.08647, 42.919415], [2.659652, 2.804338, 26.092075], [2.659652, 2.769684, 34.505745], [2.659652, 2.73503, 42.919415], [1.75023, 1.046635, 28.272509], [1.75023, 1.011981, 36.686179], [1.75023, 0.977327, 45.099849], [4.544404, 1.697873, 28.10464], [4.544404, 1.663219, 36.51831], [4.544404, 1.628565, 44.93198], [1.098652, 3.893476, 28.286344], [1.098652, 3.858822, 36.700014], [1.098652, 3.824168, 45.113684], [3.892824, 4.544714, 28.118475], [3.892824, 4.51006, 36.532145], [3.892824, 4.475406, 44.945815], [5.511607, 0.000165, 21.88524], [5.511606, -0.034489, 30.29891], [5.511607, -0.069143, 38.71258], [5.511606, -0.103797, 47.12625], [2.983402, 2.787011, 30.29891], [2.983402, 2.752357, 38.71258], [2.983402, 2.717703, 47.12625], [2.7e-05, -0.008499, 23.988657], [2.7e-05, -0.043153, 32.402327], [2.7e-05, -0.077807, 40.815997], [2.821528, 2.813001, 23.988657], [2.821528, 2.778347, 32.402327], [2.821527, 2.743693, 40.815997], [2.8215, 2.8215, -0.0], [2.7e-05, -0.025826, 28.195492], [2.7e-05, -0.06048, 36.609162], [2.7e-05, -0.095134, 45.022832], [2.821527, 2.795674, 28.195492], [2.821527, 2.76102, 36.609162], [2.821527, 2.726366, 45.022832], [2.808158, -0.017162, 26.092075], [2.808158, -0.051816, 34.505745], [2.808158, -0.08647, 42.919415], [0.06594, 2.804338, 26.092075], [0.06594, 2.769684, 34.505745], [0.06594, 2.73503, 42.919415], [2.834898, 0.000165, 21.88524], [2.834898, -0.034489, 30.29891], [2.834898, -0.069143, 38.71258], [2.834898, -0.103797, 47.12625], [5.577114, 2.787011, 30.29891], [5.577114, 2.752357, 38.71258], [5.577114, 2.717703, 47.12625]]}, "structure_after_relaxing_A": {"symbols": ["O", "O", "O", "O", "O", "O", "O", "O", "O", "O", "O", "O", "O", "O", "O", "O", "O", "O", "O", "O", "O", "O", "O", "O", "O", "O", "O", "O", "O", "O", "O", "O", "O", "Ta", "Ta", "Ta", "Ta", "Ta", "Ta", "Ta", "Ta", "Sb", "Sb", "Sb", "K", "K", "K", "K", "K", "K", "K", "K", "K", "K", "K", "O", "O", "O", "O", "O", "O", "O", "O", "O", "O", "O", "O", "O", "O", "O", "O", "O", "O", "O", "O", "O", "O", "O", "O", "O", "O", "O", "O", "O", "O", "O", "O", "O", "O", "O", "O", "O", "O", "O", "Hf", "Hf", "Hf", "Hf", "Hf", "Hf", "Hf", "Hf", "Hf", "Hf", "Hf", "Hf", "Hf", "Sr", "Sr", "Sr", "Pb", "Pb", "Pb", "Sr", "Sr", "Sr", "Sr", "Pb", "Pb", "Pb"], "cell": [[5.643, 0.0, 0.0], [0.0, 5.643, 0.0], [2.8e-05, -0.11246, 49.229667]], "positions": [[1.288748, 1.35619, 49.033147], [1.410871, 1.410938, 7.958254], [1.410915, 1.411666, 15.917773], [4.23212, 1.410915, 7.958287], [4.2304, 1.411139, 15.920798], [1.50775, 4.279829, 49.060138], [1.4109, 4.232205, 7.958251], [1.411637, 4.22918, 15.91547], [4.232149, 4.232182, 7.958284], [4.230951, 4.228615, 15.919696], [0.023604, 0.013509, 1.958776], [6.2e-05, 4.1e-05, 9.947829], [0.005424, -0.006088, 17.901248], [2.802164, 2.812412, 2.030163], [2.821527, 2.821535, 9.946872], [2.81369, 2.821467, 17.913421], [1.407519, 1.403062, 3.99877], [1.409907, 1.409936, 11.937408], [1.44622, 1.369687, 19.927197], [4.241371, 1.40644, 3.983904], [4.233179, 1.409989, 11.937392], [4.229391, 1.400026, 19.894282], [1.403694, 4.236322, 3.991484], [1.409851, 4.233191, 11.937416], [1.418908, 4.238151, 19.926291], [4.23817, 4.239758, 3.977655], [4.233123, 4.233244, 11.937399], [4.198308, 4.264619, 19.91435], [5.640529, -0.001253, 5.972697], [5.642968, 0.000139, 13.926978], [2.825868, 2.8231, 5.972138], [2.821502, 2.821645, 13.927936], [2.843237, 2.797835, 21.848938], [-0.004549, 0.00227, -0.019383], [1e-05, 6e-05, 7.958269], [0.000744, -0.001298, 15.920734], [2.82151, 2.82156, 7.958269], [2.8213, 2.820646, 15.909482], [0.003949, 0.001487, 3.984848], [1.5e-05, 9e-05, 11.937404], [-0.000699, -0.002049, 19.916836], [2.82199, 2.821186, 3.980797], [2.821515, 2.82159, 11.937404], [2.823892, 2.818076, 19.894749], [2.825964, -0.003127, 1.991436], [2.821532, 7.1e-05, 9.945502], [2.821449, -0.002442, 17.888188], [-0.001497, 2.821081, 1.985646], [3e-05, 2.821567, 9.945493], [0.000128, 2.819563, 17.905031], [2.823184, -0.000303, 5.96972], [2.821497, 0.000109, 13.929305], [5.642996, 2.822238, 5.969662], [5.643, 2.821613, 13.929314], [5.647683, 2.824245, 21.939636], [1.140437, 1.672587, 24.040394], [1.098652, 1.680546, 32.311475], [1.097916, 1.643724, 40.729694], [3.913797, 1.081093, 23.989306], [3.892824, 1.029308, 32.479344], [3.88909, 0.989962, 40.884619], [4.138887, 1.246727, -0.127725], [1.737931, 4.55005, 23.899382], [1.75023, 4.527387, 32.32531], [1.746834, 4.489644, 40.749494], [4.498049, 3.958227, 24.092855], [4.544404, 3.876149, 32.493179], [4.543721, 3.840434, 40.910472], [4.38308, 4.150966, -0.082526], [0.090077, -0.064815, 26.09703], [0.131448, -0.051816, 34.505745], [0.113149, -0.069519, 42.924001], [2.716175, 2.833003, 26.085738], [2.659652, 2.769684, 34.505745], [2.672675, 2.721885, 42.917688], [1.747944, 1.053811, 28.239612], [1.75023, 1.011981, 36.686179], [1.761063, 0.961693, 45.094704], [4.547365, 1.705756, 28.109711], [4.544404, 1.663219, 36.51831], [4.55587, 1.636487, 44.98418], [1.101315, 3.901001, 28.292441], [1.098652, 3.858822, 36.700014], [1.075033, 3.801512, 45.081888], [3.883675, 4.558902, 28.142892], [3.892824, 4.51006, 36.532145], [3.889464, 4.478693, 44.950907], [5.61208, -0.000369, 21.855853], [5.523688, -0.015734, 30.300165], [5.511607, -0.069143, 38.71258], [5.565808, -0.154912, 47.130558], [2.974677, 2.77377, 30.298027], [2.983402, 2.752357, 38.71258], [2.935399, 2.758919, 47.102325], [0.007807, -0.008696, 24.019166], [2.7e-05, -0.043153, 32.402327], [-0.002798, -0.078205, 40.813905], [2.821692, 2.816111, 24.001227], [2.821528, 2.778347, 32.402327], [2.82198, 2.740965, 40.814775], [2.817809, 2.824718, -0.019079], [-0.003753, -0.021741, 28.199656], [2.7e-05, -0.06048, 36.609162], [0.002422, -0.093784, 45.024526], [2.822463, 2.803233, 28.192616], [2.821527, 2.76102, 36.609162], [2.818668, 2.724877, 45.025305], [2.815501, -0.010372, 26.07199], [2.808158, -0.051816, 34.505745], [2.807442, -0.089809, 42.915839], [0.047969, 2.832171, 26.066262], [0.06594, 2.769684, 34.505745], [0.063658, 2.727093, 42.915068], [2.832364, 0.007568, 21.941447], [2.827695, -0.026958, 30.292176], [2.834898, -0.069143, 38.71258], [2.82614, -0.112547, 47.154495], [5.578607, 2.779134, 30.28899], [5.577114, 2.752357, 38.71258], [5.584392, 2.752113, 47.090793]]}}, "run_times": ["r²SCAN relaxation of a strained layer in the DFT code, 4 runs (20 atoms): 32 to 46 s each on 16 vCPUs (AMD EPYC, Intel Xeon).", "r²SCAN bands and permittivity of a strained layer in the DFT code (20 atoms): 212 s on 16 vCPUs (Intel Xeon).", "r²SCAN, HSE06, dielectric-dependent hybrid and spin–orbit levels of a strained layer in the DFT code, 2 runs (20 atoms): 160 to 219 s each on 16 vCPUs (AMD EPYC, Intel Xeon).", "r²SCAN bands and permittivity of a strained layer in the DFT code (20 atoms): 654 s on 16 vCPUs (Intel Xeon).", "r²SCAN relaxation of the superlattice (120 atoms): 531 s on 16 vCPUs (Intel Xeon)."]}